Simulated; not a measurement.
{"formula": "ZnGaAlF6", "space_group": "P312", "property": "large polarons", "method": {"name": "r²SCAN, by Fröhlich's model and Feynman's solution of it, from the band masses, the Born charges and the vibrations at Γ", "program": "dft", "known_error": "In our tests on six simple semiconductors and halides, the electrons' coupling lay within 20% of the value that follows from measurements in five (listed by Devreese, arXiv:cond-mat/0004497) and was half of it in CuCl (whose measured phonon we took from memory), and holes, edges of d or f bands and compounds of Pb, Bi or Po weren't tested."}, "notes": ["Masses are in electron masses, at the polar phonons' energy from each band edge, and α is the Fröhlich coupling. The model leaves out short-range forces, which can trap a carrier whatever its α.", "Here k is in the reciprocal vectors of the cell that is given.", "The remaining notes are on the crystal's structure and ground state.", "The gap of a halide in r²SCAN is typically 25 to 35% too narrow, by our tests."], "caution": "Some of these results are doubtful; see the notes after them.", "values": {"electron_frohlich_coupling": 5.99, "electron_polaron_binding_meV": null, "electron_polaron_mass_m_e": null, "hole_frohlich_coupling": 9.62, "hole_polaron_binding_meV": null, "hole_polaron_mass_m_e": null, "mean_longitudinal_polar_phonon_meV": 33}, "structure": {"cell": {"a": 5.162, "c": 5.583}, "sites": [["Zn", "1a", 0, 0, 0], ["Ga", "1d", "1/3", "2/3", 0.5], ["Al", "1e", "2/3", "1/3", 0], ["F", "6l", 0.3644, 0.0572, 0.8156]], "relaxed_in": "r²SCAN", "starting_structure": "a calculated one from the Alexandria database"}, "ground_state": {"method": "r²SCAN", "program": "dft", "energy_above_hull_meV_per_atom": 118, "magnetic_order": "none"}, "notes_on_the_results": {"notes": ["ε∞ is 2.38 and ε₀ is 17.0, and 1/ε∞ − 1/ε₀, as a mean over directions, is 0.355. The longitudinal polar modes that screen most lie between 12 and 80 meV. One mean stands for them only roughly.", "Electrons, at A: the conductivity mass is 0.60, and α uses ⟨√m⟩² = 0.60. Summed over the polar modes, α is 5.99, and with a mean phonon of 33 meV the length √(ħ/2mω) is 14.0 Å. The polaron is bound by 220 meV, and its mass is 4.1. The polaron's binding and mass count as no value, since so strongly coupled a carrier may well trap itself and hop, which a large polaron's model doesn't describe. Another valley at M, 0.13 eV further from the gap, is left out.", "Holes, at a point near k = (0.33, 0.33, 0.19): the conductivity mass is 1.5, and α uses ⟨√m⟩² = 1.5. Summed over the polar modes, α is 9.62, and with a mean phonon of 33 meV the length √(ħ/2mω) is 8.7 Å. The polaron is bound by 418 meV, and its mass is 170. The polaron's binding and mass count as no value, since so strongly coupled a carrier may well trap itself and hop, which a large polaron's model doesn't describe."]}, "run_times": {"this_property": ["r²SCAN DFPT Γ-point phonons, permittivity and Born charges with their ground state (9 atoms, 81 k-points, further k-points of its own for the field's response): 32 s on 16 vCPUs (Intel Xeon).", "r²SCAN single point with band energies, 6 runs (9 atoms, 81 k-points): from 4 s (bands at 6 k-points) to 21 s (bands at 197 k-points) on 4 vCPUs (Intel Xeon), summing to 51 s.", "Together these used 12 vCPU-minutes."]}}